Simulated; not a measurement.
{"formula": "Ba2SmRuO6", "space_group": "Fm-3m", "property": "magnetic ground state among collinear orders", "method": {"name": "r²SCAN", "program": "our DFT code", "known_error": "On insulators without a U in our tests, it told rightly whether a magnet has a net moment or is an antiferromagnet in 124 of 135, missed measured ordered moments by 0.4 μB on average, and gave an order to 9 of 22 that really have none. Its competing phases and elements may have used any of our builds. Put on one zero, their energies agreed within 0.13 meV per atom in nine of ten, but about one magnetic run in fifty ended in another state."}, "notes": ["The moments are spins alone, and a site's is that within a sphere whose radius is about 0.4 of its atom's shortest bond. That holds only a third to three quarters of a 4d or 5d ion's spin.", "Sm is calculated as trivalent, with its 4f electrons held in the core, so their moment and levels are left out. Its PAW file is pslibrary's, regenerated with an added f projector that was set by agreement with VASP.", "Sm's empty 4f level may really lie below the conduction band, and narrow the gap."], "caution": "Some of these results are doubtful; see the notes after them.", "values": {"magnetic_order_without_4f_moments": "antiferromagnetic", "kind_of_order_is_decided_in_this_method": true, "net_moment_without_4f_moments_μB_per_formula_unit": 0.0, "site_moments_without_4f_moments_μB": {"Ru": [1.58, -1.58], "O": [0.1, -0.1]}, "list_of_orders": [{"order": "the ground state's order (spins opposed in 2/3 of the Ru–Ru pairs at 5.98 Å)", "energy_meV_per_magnetic_atom": -47}, {"order": "spins opposed in half of the Ru–Ru pairs at 5.98 Å", "energy_meV_per_magnetic_atom": -38}, {"order": "parallel spins", "energy_meV_per_magnetic_atom": 0}, {"order": "no moments", "energy_meV_per_magnetic_atom": 944}]}, "structure": {"cell": {"a": 8.454}, "sites": [["Ba", "8c", 0.25, 0.25, 0.25], ["Sm", "4a", 0, 0, 0], ["Ru", "4b", 0.5, 0.5, 0.5], ["O", "24e", 0.2689, 0, 0]], "relaxed_in": "r²SCAN", "starting_structure": "a calculated one from the Open Quantum Materials Database"}, "ground_state": {"method": "r²SCAN", "program": "our DFT code", "energy_above_hull_meV_per_atom": 0}, "notes_on_the_results": {"notes": ["By their coarse meshes of k-points, the list's energies can be several meV off.", "Spins are opposed in 2/3 of the Ru–Ru pairs at 5.98 Å and in none at 8.45 Å. The spins form alternating (100) layers, 4.2 Å apart.", "This is the lowest state found from four collinear starts. The list's distances and energies, per Ru, are from rougher runs with fewer k-points, on the structure relaxed from parallel spins. With the full k-points, and relaxed only where that promised a gain, this state lies 47 meV per Ru below parallel spins. Relaxing this order promised next to no gain, so its structure is the one to which the parallel start relaxed. In the list, the state at +944 is a metal.", "Without a U, the gap in r²SCAN of a compound with moments on an open d shell can be several times too narrow.", "The ground state leaves out spin–orbit coupling, which is strong on Ru, and can change or remove the moments, and with them the order and any gap."]}}